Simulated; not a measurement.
{"formula": "SrCaTe2", "space_group": "P4/mmm", "property": "lattice thermal conductivity", "of": {"temperature_K": 600}, "method": {"name": "the phonons' Boltzmann equation with three-phonon, four-phonon and isotope scattering, and wave-like tunnelling between branches, on forces from r²SCAN+rVV10", "program": "The DFT code, phono3py 4.13 and FourPhonon 1.3, with our own scripts for the force constants", "known_error": "In our test of r²SCAN near 300 K on 44 crystals that are bonded in three dimensions, it lay typically 13% above single crystals' measured values and 50% above polycrystals', and one in ten was off by a factor of 2."}, "notes": ["Sr and Ca are ordered here on sites with like surroundings, over which a real sample may mix them at random. The conductivity is the ordered model's. Scattering by disorder is left out, so the disordered alloy's may be several times lower, above all where it mixes unlike masses.", "The conductivity is a mean over directions, for the perfect lattice as it is at 0 K, whether or not that survives to this temperature.", "The force constants were fitted to the forces in 96 randomly displaced supercells, with Born charges found by perturbation theory with r²SCAN.", "The strongest bonds set the cubic forces' share, which says little of a loosely held atom.", "The carriers' medians are weighted by the heat that each mode carries, and that of the free path needn't be the product of the other two. These medians follow whichever modes still carry the heat, so more scattering can raise them.", "Branches are counted from the lowest at each wavevector.", "The phonons' mesh has 3,757 wavevectors, and a listed mode's share of the heat is that of all its equivalent wavevectors together. The modes nearest Γ also stand for the longer waves that the mesh misses, so their shares, and those of the lowest frequencies, depend on the mesh. The four-phonon rates are sampled at random, so the lifetime and share of a mode that is scattered mostly that way can be far off.", "Tunnelling between branches is in the conductivity, and is left out of the shares of the heat and of the medians.", "An element's sites are numbered in the order in which the structure lists them.", "Wavevectors q are in the reciprocal axes of the conventional cell.", "The values leave out spin–orbit coupling.", "The remaining notes are on the crystal's structure and ground state.", "The gap in r²SCAN+rVV10 is typically 20 to 30% too narrow, by our tests.", "With spin–orbit coupling a gap in r²SCAN+rVV10 is usually too narrow, so it needn't be nearer the real one than the gap without."], "caution": "The crystal's structure or ground state is in some doubt; see the notes after the results.", "values": {"conductivity_W_per_m_K": 3.5, "conductivity_by_axis_W_per_m_K": {"a": 3.5, "b": 3.5, "c": 3.4}, "isotopically_pure_conductivity_W_per_m_K": 3.5, "conductivity_in_100_nm_grains_W_per_m_K": 2.5, "conductivity_by_axis_within_one_100_nm_grain_W_per_m_K": {"a": 2.6, "b": 2.6, "c": 2.4}, "frequency_below_which_heat_is_carried_in_100_nm_grains_cm-1": {"50%": 63, "90%": 107}, "percent_of_heat_by_the_lowest_three_branches_in_100_nm_grains": 58, "lattice_thermal_diffusivity_mm2_per_s": 2.9, "isochoric_heat_capacity_MJ_per_m3_K": 1.19, "heat_carriers": {"median_free_path_nm": 13, "median_speed_km_per_s": 1.9, "median_lifetime_ps": 6.2, "percent_of_heat_capacity_that_carries_half_the_heat": 4.6}, "frequency_below_which_heat_is_carried_cm-1": {"50%": 52, "90%": 99}, "percent_of_heat_by_frequency_cm-1": {"0 to 20": 20, "20 to 40": 20, "40 to 60": 20, "60 to 80": 18, "80 to 100": 14, "100 to 120": 4, "120 to 140": 3, "over 140": 3}, "percent_of_heat_by_branch": {"1": 37, "2": 18, "3": 13, "4": 10, "5": 7, "6": 9, "7 to 12": 6}, "modes_that_carry_the_most_heat": [{"branch": 1, "at": "q = (1/17, 0, 0)", "equivalent_wavevectors": 4, "frequency_cm-1": 8, "speed_km_per_s": 1.9, "lifetime_ps": 510, "percent_of_heat": 3.4}, {"branch": 1, "at": "q = (1/17, 1/17, 1/13)", "equivalent_wavevectors": 8, "frequency_cm-1": 14, "speed_km_per_s": 1.9, "lifetime_ps": 270, "percent_of_heat": 2.6}, {"branch": 2, "at": "q = (0, 0, 1/13)", "equivalent_wavevectors": 2, "frequency_cm-1": 8, "speed_km_per_s": 1.9, "lifetime_ps": 650, "percent_of_heat": 1.9}, {"branch": 1, "at": "q = (0, 0, 1/13)", "equivalent_wavevectors": 2, "frequency_cm-1": 8, "speed_km_per_s": 1.9, "lifetime_ps": 650, "percent_of_heat": 1.9}, {"branch": 1, "at": "q = (1/17, 1/17, 0)", "equivalent_wavevectors": 4, "frequency_cm-1": 11, "speed_km_per_s": 1.9, "lifetime_ps": 320, "percent_of_heat": 1.7}, {"branch": 2, "at": "q = (1/17, 1/17, 0)", "equivalent_wavevectors": 4, "frequency_cm-1": 12, "speed_km_per_s": 1.9, "lifetime_ps": 300, "percent_of_heat": 1.6}, {"branch": 3, "at": "q = (1/17, 0, 1/13)", "equivalent_wavevectors": 8, "frequency_cm-1": 22, "speed_km_per_s": 3.8, "lifetime_ps": 33, "percent_of_heat": 1.4}, {"branch": 1, "at": "q = (2/17, 1/17, 0)", "equivalent_wavevectors": 8, "frequency_cm-1": 18, "speed_km_per_s": 1.8, "lifetime_ps": 160, "percent_of_heat": 1.2}], "heat_capacity_weighted_anharmonic_linewidth_percent_of_frequency": 4.0, "that_linewidth_without_four_phonon_scattering_percent": 2.2, "cubic_forces_at_classical_thermal_displacements_percent_of_harmonic": 27, "four_phonon_percent_of_heat_carrying_phonons_scattering": 20, "tunnelling_percent_of_conductivity": 4}, "structure": {"cell": {"a": 4.609, "c": 6.517}, "sites": [["Sr", "1a", 0, 0, 0], ["Ca", "1d", 0.5, 0.5, 0.5], ["Te", "1b", 0, 0, 0.5], ["Te", "1c", 0.5, 0.5, 0]], "relaxed_in": "r²SCAN+rVV10", "starting_structure": "a calculated one from the Alexandria database"}, "ground_state": {"method": "r²SCAN+rVV10", "program": "dft", "energy_above_hull_meV_per_atom": 22, "magnetic_order": "none"}, "notes_on_the_results": {"notes": ["The conductivity would be 29% higher without four-phonon scattering, and 1% higher in the relaxation-time approximation.", "Our own correction for the longest sound waves, which phono3py's mesh samples poorly, gives 6% of the conductivity.", "The grains' walls are taken to scatter every phonon. The conductivity in grains includes 0.14 W/(m K) of tunnelling, which was calculated again with the walls' scattering added to the modes' widths. The values by axis within one grain include tunnelling.", "Tunnelling isn't calculated again for the mean values without four-phonon scattering and with one isotope of each element, but is held at 0.14 W/(m K).", "By the fitted force constants, the lowest optical mode at Γ is 52 cm⁻¹, moving the atoms mostly perpendicular to c, with 71% of its kinetic energy on Te (47% on Te1 and 24% on Te2) and 19% on Sr; and the lowest mode of the waves that double the cell, at Z, is 38 cm⁻¹, moving the atoms mostly perpendicular to c, with 58% of its kinetic energy on Te (58% on Te2) and 42% on Sr. Under 40 cm⁻¹ the fit can be off by tens of cm⁻¹, and can hide a weak instability. A mode can be low because its atoms are heavy, so these shares needn't show which atom is held most loosely.", "A separate calculation of its harmonic spectrum, by frozen waves, found no imaginary mode at its own wavevectors.", "The remaining notes are on the crystal's structure and ground state.", "Another structure of this formula, one from Alexandria in space group R-3m, lies 16 meV per atom below the crystal."]}, "run_times": {"this_property": ["Drawing of randomly displaced supercells: 1 s on 4 vCPUs (Intel Xeon).", "r²SCAN+rVV10 single point, 54 runs: from 5 s to 32 s (both of those: 32 atoms, 2×2×2 k-mesh) on 16 vCPUs, summing to 9.3 min.", "r²SCAN+rVV10 single point, 46 runs: from 7 s (16 atoms, 2×2×2 k-mesh) to 25 s (24 atoms, 2×2×2 k-mesh) on 4 vCPUs, summing to 12 min.", "r²SCAN DFPT permittivity and Born charges with their ground state (4 atoms, 96 k-points, further k-points of its own for the field's response): 31 s on 4 vCPUs (Intel Xeon).", "phono3py and FourPhonon, phonon Boltzmann transport with three-phonon scattering and randomly sampled four-phonon processes, after a fit of force constants to given forces (4 atoms, 3,757 three-phonon q-points): 2.2 min on 16 vCPUs (AMD EPYC).", "Together these used 3.9 vCPU-hours."]}}